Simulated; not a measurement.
{"formula": "V5Cr4Ni", "space_group": "P4/mmm", "property": "relaxed structure and formation energy", "method": {"name": "r²SCAN", "program": "dft", "known_error": "On magnetic metals in our tests, it missed measured formation enthalpies by 0.08 eV per atom and volumes by 2% on average. Its competing phases and elements may have used any of our builds. Put on one zero, their energies agreed within 0.13 meV per atom in nine of ten, but about one magnetic run in fifty ended in another state."}, "notes": ["A learned potential took the relaxation's first steps, and DFT finished it. No distortion of lower symmetry was looked for, except any that an order of spins or orbitals brings, so the crystal may be unstable against one.", "The hull is built from a list of measured and predicted phases of these elements, in the same method. Most of those were relaxed by a learned potential and then loosely by DFT, which in a few left the potential's cell as it was.", "In our tests the cohesive energies of 22 transition metals missed by 0.4 eV per atom on average, and a compound carries its elements' errors in proportion.", "The states at the Fermi level are averaged over about 0.1 eV.", "A label such as V1 counts that element's sites, in the structure's order.", "The formation energy is relative to bcc V, antiferromagnetic bcc Cr and ferromagnetic fcc Ni.", "Our list of phases has no other structure of this formula, so none was compared.", "r²SCAN puts the magnetic metals Cr, Fe and Co too low in energy beside many of their compounds, so one that has been made can seem unstable, most of all where that element is among its competing phases. In our tests, the formation energies of CoSb, Co₂P, Zr₂Co, HfCo₂, FeGe, FeSi and Cr₃Si lay about 0.1 to 0.2 eV per atom above measured ones, but those of Pt's alloys with Cr or Fe (CrPt₃, FePt, FePt₃ and Fe₃Pt) lay about as far below.", "r²SCAN can give a metal moments that are too large, or that the real one lacks, and can choose the wrong order."], "values": {"formation_energy_eV_per_atom": -0.012, "energy_above_hull_meV_per_atom": 55, "cohesive_energy_eV_per_atom": 4.21, "band_gap_eV": 0.0, "states_at_fermi_level_per_eV_per_atom": 0.82, "unenhanced_sommerfeld_coefficient_mJ_per_K2_per_mol_of_atoms": 1.93, "density_g_per_cm3": 6.87, "volume_Å3_per_atom": 12.6, "magnetic_order": "ferrimagnetic", "kind_of_order_is_decided_in_this_method": true, "net_moment_μB_per_formula_unit": 0.58, "dimensions_of_bonding": 3, "is_polar": false, "nearest_neighbours_Å": {"V–Cr": 2.51, "V–Ni": 2.53}, "neighbours": {"V1": "8 Cr at 2.55 Å and 6 V (2 at 2.94 and 4 at 2.95 Å)", "V2": "8 Cr at 2.55 Å and 6 V (1 at 2.87, 1 at 2.94 and 4 at 2.95 Å)", "V3": "4 Cr at 2.51 Å, 4 Ni at 2.53 Å and 6 V (1 at 2.87, 1 at 2.88 and 4 at 2.95 Å)", "Cr1": "8 V at 2.55 Å and 6 Cr (2 at 2.94 and 4 at 2.95 Å)", "Cr2": "8 V (4 at 2.51 and 4 at 2.55 Å), 1 Ni at 2.84 Å and 5 Cr (1 at 2.94 and 4 at 2.95 Å)", "Ni": "8 V at 2.53 Å, 2 Cr at 2.84 Å and 4 Ni at 2.95 Å"}, "lowest_mixture_of_other_formulas": [{"formula": "V3Ni", "space_group": "Pm-3n", "share_of_atoms": 0.4, "formation_energy_eV_per_atom": -0.17, "structure_is_from": "the Materials Project"}, {"formula": "Cr", "share_of_atoms": 0.4}, {"formula": "V", "share_of_atoms": 0.2}], "energy_above_that_mixture_meV_per_atom": 55}, "structure": {"cell": {"a": 2.948, "c": 14.497}, "sites": [["V", "1a", 0, 0, 0], ["V", "2g", 0, 0, 0.2026], ["V", "2g", 0, 0, 0.4006], ["Cr", "2h", 0.5, 0.5, 0.1013], ["Cr", "2h", 0.5, 0.5, 0.3043], ["Ni", "1d", 0.5, 0.5, 0.5]], "relaxed_in": "r²SCAN", "before_relaxation": {"source": "a calculated one from the Alexandria database", "space_group": "P4/mmm", "cell": {"a": 2.927, "c": 14.438}, "sites": [["V", "1a", 0, 0, 0], ["V", "2g", 0, 0, 0.2014], ["V", "2g", 0, 0, 0.3972], ["Cr", "2h", 0.5, 0.5, 0.1004], ["Cr", "2h", 0.5, 0.5, 0.3034], ["Ni", "1d", 0.5, 0.5, 0.5]]}}, "run_times": {"relaxation_and_ground_state": ["The learned potential PET-OMat, first guess at the structure, which DFT may not use (10 atoms): 9 s on 4 vCPUs (AMD EPYC).", "r²SCAN single point, 2 runs (10 atoms, spin-polarised): 2.2 min (72 k-points) and 6.2 min (324 k-points, light settings) on 4 vCPUs (AMD EPYC).", "r²SCAN single point, 7 runs (spin-polarised, light settings): from 28 s to 4.0 min (both of those: 20 atoms, 196 k-points) on 16 vCPUs (AMD EPYC), summing to 10 min.", "r²SCAN relaxation, 5 runs: from 13 s (10 atoms, 864 k-points, 4 steps) to 64 s (20 atoms, 243 k-points, spin-polarised, 7 steps) on 16 vCPUs (AMD EPYC), summing to 2.9 min.", "r²SCAN relaxation (10 atoms, 324 k-points, 6 steps): 22 s on 4 vCPUs (AMD EPYC).", "r²SCAN single point, 68 runs (10 atoms): from 12 s (507 k-points, light settings) to 70 s (507 k-points, spin-polarised, light settings) on 4 vCPUs (AMD EPYC), summing to 36 min.", "r²SCAN single point, 6 runs (spin-polarised): from 15 s (10 atoms, 864 k-points) to 32 s (20 atoms, 196 k-points, light settings) on 16 vCPUs (AMD EPYC), summing to 2.1 min.", "r²SCAN single point, with its SCF unconverged (10 atoms, 400 k-points, spin-polarised, light settings): 3.6 min on 4 vCPUs (AMD EPYC).", "r²SCAN single point with band energies (10 atoms, 676 k-points, bands at 175 k-points, spin-polarised): 18 s on 16 vCPUs (AMD EPYC).", "Together these used 7.3 vCPU-hours."]}}